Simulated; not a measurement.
{"formula": "Cr2NiRh6", "space_group": "C2/m", "property": "Bader charges", "method": {"name": "r²SCAN, with Bader's analysis of the density", "program": "our DFT code", "known_error": "In our tests on over 100 crystals, our DFT code's and VASP's mean charges of an element differed by 0.01 e in the median, and by about 0.3 e at most, in perchlorates, where our DFT code's match a calculation with all the electrons."}, "notes": ["Sites are numbered by element in the order of the structure's list, and are given only where an element's atoms differ by 0.05 e or more.", "A Bader charge is not an oxidation state: in a salt it's usually smaller, and in an alloy it also counts how the atoms share the space.", "Our own script averages the atoms' charges, and gives any maximum of the density on a bond between two like atoms of a non-metal or metalloid to those atoms.", "Electrons between the atoms, as in an electride, count as an atom's unless the density has a maximum there.", "The remaining notes are on the crystal's structure and ground state.", "r²SCAN puts the magnetic metals Cr, Fe and Co too low in energy beside many of their compounds, so one that has been made can seem unstable, most of all where that element is among its competing phases.", "r²SCAN can give a metal moments that are too large, or that the real one lacks, and can choose the wrong order."], "structure": {"cell": {"a": 8.35, "b": 3.794, "c": 7.952, "beta": 107.45}, "sites": [["Cr", "4i", 0.3338, 0, 0.7812], ["Ni", "2a", 0, 0, 0], ["Rh", "4i", 0.0009, 0, 0.3299], ["Rh", "4i", 0.3322, 0, 0.4429], ["Rh", "4i", 0.3355, 0, 0.1065]], "relaxed_in": "r²SCAN", "starting_structure": "a calculated one from the Alexandria database"}, "values": {"mean_charges_e": {"Cr": 0.99, "Ni": 0.02, "Rh": -0.33}, "charges_of_unlike_sites_e": {"Rh1": -0.32, "Rh2": -0.25, "Rh3": -0.43}, "mean_basin_volumes_Å3": {"Cr": 9.7, "Ni": 11.3, "Rh": 14.9}}, "ground_state": {"method": "r²SCAN", "program": "our DFT code", "energy_above_hull_meV_per_atom": 64, "magnetic_order": "ferrimagnetic"}, "run_times": {"this_property": ["Our DFT code, r²SCAN single point with Bader charges (9 atoms, 768 k-points, spin-polarised): 96 s on 16 vCPUs (Intel Xeon)."]}}